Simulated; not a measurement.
{"formula": "C11H9CuIN3O", "space_group": "P-1", "property": "orbital make-up of the electronic states", "method": {"name": "r²SCAN+rVV10, with Löwdin's projections of the states", "program": "our DFT code", "known_error": "In our tests on 61 crystals, our DFT code and VASP agreed within 0.05 eV on a centre and 1 point on a share nine times in ten, but another choice of orbitals often changes a share by 10 to 60% of itself, and typically moves a centre by 0.1 eV, or by 0.3 for an early metal's d and 0.7 for a metal's p."}, "notes": ["Our DFT code projects the states on free atoms' orbitals, made orthogonal by Löwdin's method, and our own script averages over energy, so counts and shares are approximate.", "A shell's centre is the mean energy of the middle 80% of its filled states, over all its element's atoms, and its marks are the means around their 10% and 90% points. Its count includes its share of the bonds, so a formally empty shell has one too.", "Energies are from the valence-band top, and states are counted down to −12 eV. A shell may have gaps between its marks, so its centre is a mean and needn't be a level. Weight in a distant band can pull a mark far out, and the centre too.", "The shares of the highest filled and the lowest empty state are means over any states that are degenerate with them. Those within 0.3 eV can differ, since a flatter band nearby can outweigh that state.", "The rest of the states lies in shells that aren't named, such as most elements' outer s, or in no orbital, as between the atoms. Most metals' empty p shells aren't projected on, so their neighbours' counts and shares take in part of that weight.", "These states are calculated without spin–orbit coupling, which would split I 5p.", "The remaining notes are on the crystal's structure and ground state.", "r²SCAN binds monovalent Cu in halides too weakly against divalent Cu and the metal, by 0.3 to 0.5 eV for each Cu atom in our tests against measurement. So it makes the real CuCl, CuBr and CuI unstable, and halides with less Cu too stable.", "r²SCAN+rVV10 puts Cu's and Ag's filled d levels too high, so such a compound's gap is typically 0.6 to 1.1 eV too narrow, and can close."], "caution": "Some of these results are doubtful; see the notes after them.", "structure": {"cell": {"a": 8.567, "b": 8.754, "c": 9.231, "alpha": 69.69, "beta": 69.55, "gamma": 85.41}, "sites": [["Cu", "2i", 0.0652, 0.1041, 0.3617], ["C", "2i", 0.0077, 0.7411, 0.1603], ["C", "2i", 0.1254, 0.8056, 0.8685], ["C", "2i", 0.1474, 0.7538, 0.0205], ["C", "2i", 0.1445, 0.2136, 0.8588], ["C", "2i", 0.1548, 0.1609, 0.0148], ["C", "2i", 0.2213, 0.426, 0.2092], ["C", "2i", 0.3134, 0.713, 0.0358], ["C", "2i", 0.3301, 0.5588, 0.1597], ["C", "2i", 0.3469, 0.2637, 0.3883], ["C", "2i", 0.4536, 0.5382, 0.2307], ["C", "2i", 0.4614, 0.3892, 0.3463], ["O", "2i", 0.4257, 0.9479, 0.837], ["N", "2i", 0.0226, 0.1538, 0.1496], ["N", "2i", 0.2289, 0.2813, 0.3202], ["N", "2i", 0.4483, 0.8032, 0.9495], ["H", "2i", 0.0199, 0.7005, 0.2807], ["H", "2i", 0.1239, 0.4351, 0.1572], ["H", "2i", 0.2289, 0.8139, 0.7569], ["H", "2i", 0.2545, 0.2165, 0.7541], ["H", "2i", 0.2718, 0.1241, 0.0344], ["H", "2i", 0.3495, 0.1445, 0.4774], ["H", "2i", 0.4452, 0.6312, 0.5952], ["H", "2i", 0.4614, 0.0019, 0.2232], ["H", "2i", 0.4603, 0.3607, 0.8043], ["I", "2i", 0.2116, 0.8289, 0.4322]], "relaxed_in": "r²SCAN+rVV10", "starting_structure": "a measured one from the Crystallography Open Database"}, "values": {"filled_shells": {"Cu 3d": {"electrons_per_atom": 9.8, "centre_eV": -1.11, "lower_mark_eV": -3.3, "upper_mark_eV": -0.2}, "C 2p": {"electrons_per_atom": 2.5, "centre_eV": -6.22, "lower_mark_eV": -9.6, "upper_mark_eV": -2.9}, "O 2p": {"electrons_per_atom": 4.4, "centre_eV": -6.23, "lower_mark_eV": -10.1, "upper_mark_eV": -2.2}, "N 2p": {"electrons_per_atom": 3.2, "centre_eV": -5.66, "lower_mark_eV": -9.2, "upper_mark_eV": -2.4}, "H 1s": {"electrons_per_atom": 0.6, "centre_eV": -7.24, "lower_mark_eV": -9.9, "upper_mark_eV": -4.7}, "I 5p": {"electrons_per_atom": 5.5, "centre_eV": -2.61, "lower_mark_eV": -4.0, "upper_mark_eV": -0.6}}, "shares_within_0.3_eV_of_the_valence_band_top_percent": {"Cu 3d": 72, "I 5p": 13, "N 2p": 8, "C 2p": 2, "H 1s": 1, "the rest": 4}, "shares_within_0.3_eV_of_the_conduction_band_bottom_percent": {"C 2p": 63, "N 2p": 27, "O 2p": 4, "Cu 3d": 1, "the rest": 5}, "shares_of_the_highest_filled_state_percent": {"Cu 3d": 79, "N 2p": 11, "C 2p": 2, "H 1s": 1, "the rest": 6}, "shares_of_the_lowest_empty_state_percent": {"C 2p": 62, "N 2p": 27, "O 2p": 3, "Cu 3d": 1, "the rest": 6}}, "ground_state": {"method": "r²SCAN+rVV10", "program": "our DFT code", "energy_above_hull_meV_per_atom": 297, "magnetic_order": "none"}, "notes_on_the_results": {"notes": ["What a shell has below the lowest energy that is counted, as in the 2s bands of N, O and F, is left out, so its count can be short. That limit may run through a band here, so the marks and centres of O 2p may depend on it."]}, "run_times": {"this_property": ["Our DFT code, r²SCAN+rVV10 single point with density of states (52 atoms, 3×3×3 k-mesh, 7×7×7 k-mesh for the density of states): 2.7 min on 16 vCPUs (AMD EPYC)."]}}